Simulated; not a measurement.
{"material": "monolayer GeS on IrTe₂", "family": "contacts to monolayer semiconductors", "design": {"channel": "GeS", "contact": "IrTe2", "face": null}, "system": "monolayer GeS on IrTe₂", "channel": "GeS", "contact": "IrTe₂", "contact_structure": "1T", "contact_face": "(0001)", "method": "One unstrained sheet on a slab of the contact, relaxed in r²SCAN+rVV10 by our DFT code, with 0.1 eV of Gaussian smearing, from a structure that the learned potential PET-MAD had chosen and relaxed. The free sheet's HSE06 band edges, with spin–orbit shifts from r²SCAN in VASP, are placed by the electrostatic potential at the sheet's innermost atoms. The values are the cells' weighted mean.", "check_against_measurements": {"summary": "Against published spectra of 18 monolayers on clean conductors (such as those of Bruix et al.), hole barriers were 0.20 eV off (root mean square, and 0.64 at worst), and the change from one channel to another 0.13 eV off, while three monolayer transistors' electron barriers (Xing et al. and Liu et al.) were 0.16 to 0.63 eV under the calculated ones. The change from one contact to another is much less sure: in those spectra it was 0.23 eV off, no better than predicting no change (0.20), and in devices, mostly of thicker flakes that were calculated as one sheet, it was 0.34 eV off against 0.42, a gain that rests on one laboratory's series, with only 5 of 14 large calculated changes measured at half their size or more. One more measured contact gave no result, as its relaxation didn't settle. A later comparison, with one spectrum each of MoSSe, WSSe, PtTe₂, phosphorene, arsenene and PbI₂ (such as that of Sakano et al.), was worse: their hole barriers were 0.38 eV off (0.73 for phosphorene), and a change of channel 0.41 eV, against 0.73 for predicting none. Beyond those, only the dichalcogenides of Mo and W, PtSe₂, InSe and GaSe were compared. The other properties, the metallic compounds and most of the other contacts weren't.", "properties": {"electron barrier": {"bar": "missed, with an error of 0.23 eV in a change of contact in spectra, against 0.20 for predicting no change, though it met the bar in devices and, over all the spectra, for a change of channel", "least_change_taken_as_resolved": "0.45 eV"}, "hole barrier": {"bar": "missed, with an error of 0.23 eV in a change of contact in spectra, against 0.20 for predicting no change, though it met the bar in devices and, over all the spectra, for a change of channel", "least_change_taken_as_resolved": "0.45 eV"}}, "failed": {"a barrier's change between two contacts, against spectra": "an error in a change of 0.23 eV, against a bar of 0.40 and 0.20 for predicting no change, though it beat that against devices"}}, "limits": "This is an ideal, clean and static contact to an undoped sheet, unlike a metal that is evaporated straight onto one. The free sheet's edges are moved rigidly, which leaves out the contact's screening of the gap and the mixing of their states. Barriers read from transistors can be far lower. Only pure Fe, Co and Ni have spin, and no charge density wave is looked for, though a contact's free top layer can relax into one. The sheet can shift one thin slab's work function by up to about 0.3 eV.", "definitions": "The electron barrier is the sheet's conduction edge less the Fermi level, and the hole barrier the Fermi level less its valence edge. The spacing is between the two facing planes of atoms. The work of separation parts the two without letting either relax.", "free_sheet": {"structure": "puckered", "lattice_A": [3.532, 4.607], "ionisation_energy_eV": 5.555, "electron_affinity_eV": 3.155}, "values": {"electron_barrier_eV": 1.671, "hole_barrier_eV": 0.728, "work_function_of_slab_underside_eV": 5.094, "vacuum_level_change_on_adding_sheet_eV": -0.206, "rigid_work_of_separation_J_per_m2": 0.354, "spacing_between_outer_planes_A": 3.191}, "cells": [{"contact_thickness": "2 layers", "contact_strains": [0.0347, 0.0016], "area_A2": 97.64, "weight": 0.211, "values": {"electron_barrier_eV": 1.576, "hole_barrier_eV": 0.824, "work_function_of_slab_underside_eV": 5.037, "vacuum_level_change_on_adding_sheet_eV": -0.229, "rigid_work_of_separation_J_per_m2": 0.379, "spacing_between_outer_planes_A": 3.128}, "largest_force_eV_per_A": 0.027, "structure_from_learned_potential": {"cell_A": [[-7.065, 0.0, 0.0], [-3.532, -13.82, 0.0], [0.0, 0.0, 27.675]], "symbols": ["Ge", "Ge", "S", "S", "Ge", "Ge", "S", "S", "Ge", "Ge", "S", "S", "Ge", "Ge", "S", "S", "Ge", "Ge", "S", "S", "Ge", "Ge", "S", "S", "Te", "Te", "Te", "Te", "Te", "Te", "Te", "Ir", "Ir", "Ir", "Ir", "Ir", "Ir", "Ir", "Te", "Te", "Te", "Te", "Te", "Te", "Te", "Te", "Te", "Te", "Te", "Te", "Te", "Te", "Ir", "Ir", "Ir", "Ir", "Ir", "Ir", "Ir", "Te", "Te", "Te", "Te", "Te", "Te", "Te"], "positions_A": [[-13.9, -14.602, 17.981], [-12.15, -12.253, 20.65], [-13.902, -13.859, 20.35], [-12.118, -11.604, 18.309], [-13.906, -10.032, 17.937], [-12.164, -7.661, 20.656], [-13.904, -9.274, 20.287], [-12.115, -7.002, 18.322], [-10.358, -14.59, 18.062], [-8.592, -12.257, 20.663], [-10.369, -13.859, 20.373], [-8.623, -11.609, 18.327], [-10.362, -9.969, 18.092], [-8.585, -7.667, 20.675], [-10.375, -9.251, 20.428], [-8.631, -7.007, 18.346], [-10.365, -5.376, 18.066], [-8.594, -3.041, 20.652], [-10.368, -4.636, 20.416], [-8.608, -2.382, 18.317], [-6.844, -5.422, 17.986], [-5.081, -3.044, 20.65], [-6.838, -4.657, 20.295], [-5.061, -2.393, 18.316], [-6.84, -3.636, 14.973], [-3.313, -1.658, 14.955], [0.223, 0.305, 14.944], [-6.842, -7.583, 14.995], [-3.305, -5.626, 14.956], [-6.845, -11.521, 14.972], [-3.307, -9.577, 14.945], [-5.633, -5.608, 13.648], [-2.094, -3.65, 13.653], [-5.636, -1.658, 13.634], [-5.631, -9.551, 13.639], [-2.081, -7.596, 13.65], [-5.634, -13.509, 13.642], [-9.155, -11.534, 13.635], [-4.407, -3.606, 12.318], [-0.887, -1.653, 12.328], [-4.403, 0.348, 12.308], [-4.402, -7.554, 12.32], [-7.937, -5.599, 12.332], [-4.413, -11.512, 12.321], [-7.929, -9.531, 12.315], [-7.065, -3.949, 9.639], [-3.532, -1.974, 9.639], [0.0, 0.0, 9.639], [-7.065, -7.897, 9.639], [-3.532, -5.923, 9.639], [-7.065, -11.846, 9.639], [-3.532, -9.872, 9.639], [-5.888, -5.923, 8.362], [-2.355, -3.949, 8.362], [-5.888, -1.974, 8.362], [-5.888, -9.872, 8.362], [-2.355, -7.897, 8.362], [-5.888, -13.82, 8.362], [-9.42, -11.846, 8.362], [-4.71, -3.949, 7.0], [-1.178, -1.974, 7.0], [-4.71, 0.0, 7.0], [-4.71, -7.897, 7.0], [-8.242, -5.923, 7.0], [-4.71, -11.846, 7.0], [-8.242, -9.872, 7.0]]}, "structure_after_dft": {"cell_A": [[-7.065, 0.0, 0.0], [-3.532, -13.82, 0.0], [0.0, 0.0, 27.675]], "symbols": ["Ge", "Ge", "S", "S", "Ge", "Ge", "S", "S", "Ge", "Ge", "S", "S", "Ge", "Ge", "S", "S", "Ge", "Ge", "S", "S", "Ge", "Ge", "S", "S", "Te", "Te", "Te", "Te", "Te", "Te", "Te", "Ir", "Ir", "Ir", "Ir", "Ir", "Ir", "Ir", "Te", "Te", "Te", "Te", "Te", "Te", "Te", "Te", "Te", "Te", "Te", "Te", "Te", "Te", "Ir", "Ir", "Ir", "Ir", "Ir", "Ir", "Ir", "Te", "Te", "Te", "Te", "Te", "Te", "Te"], "positions_A": [[-13.949, -14.616, 17.977], [-12.19, -12.267, 20.64], [-13.936, -13.882, 20.34], [-12.142, -11.616, 18.295], [-13.949, -10.051, 17.96], [-12.193, -7.671, 20.654], [-13.939, -9.281, 20.285], [-12.147, -7.006, 18.321], [-10.397, -14.598, 18.127], [-8.622, -12.281, 20.678], [-10.412, -13.876, 20.441], [-8.671, -11.621, 18.348], [-10.397, -9.969, 18.135], [-8.621, -7.676, 20.657], [-10.411, -9.273, 20.475], [-8.67, -7.0, 18.329], [-10.409, -5.356, 18.074], [-8.641, -3.05, 20.642], [-10.407, -4.661, 20.441], [-8.637, -2.393, 18.295], [-6.873, -5.418, 18.057], [-5.109, -3.058, 20.675], [-6.878, -4.664, 20.362], [-5.112, -2.404, 18.337], [-7.032, -3.968, 14.919], [-3.493, -2.008, 14.942], [0.038, -0.027, 14.898], [-7.025, -7.916, 14.952], [-3.499, -5.961, 14.919], [-7.017, -11.869, 14.965], [-3.494, -9.907, 14.898], [-5.83, -5.938, 13.639], [-2.295, -3.992, 13.641], [-5.811, -1.991, 13.642], [-5.833, -9.894, 13.646], [-2.276, -7.937, 13.645], [-5.831, -13.855, 13.646], [-9.326, -11.876, 13.65], [-4.603, -3.967, 12.275], [-1.072, -2.015, 12.3], [-4.587, -0.024, 12.272], [-4.604, -7.918, 12.291], [-8.136, -5.968, 12.29], [-4.598, -11.877, 12.304], [-8.122, -9.908, 12.282], [-7.065, -3.949, 9.676], [-3.532, -1.974, 9.676], [0.0, 0.0, 9.676], [-7.065, -7.897, 9.676], [-3.532, -5.923, 9.676], [-7.065, -11.846, 9.676], [-3.532, -9.872, 9.676], [-5.888, -5.923, 8.334], [-2.355, -3.949, 8.334], [-5.888, -1.974, 8.334], [-5.888, -9.872, 8.334], [-2.355, -7.897, 8.334], [-5.888, -13.82, 8.334], [-9.42, -11.846, 8.334], [-4.71, -3.949, 7.019], [-1.178, -1.974, 7.019], [-4.71, 0.0, 7.019], [-4.71, -7.897, 7.019], [-8.242, -5.923, 7.019], [-4.71, -11.846, 7.019], [-8.242, -9.872, 7.019]]}}, {"contact_thickness": "2 layers", "contact_strains": [0.0292, -0.0389], "area_A2": 146.46, "weight": 0.789, "values": {"electron_barrier_eV": 1.697, "hole_barrier_eV": 0.703, "work_function_of_slab_underside_eV": 5.11, "vacuum_level_change_on_adding_sheet_eV": -0.2, "rigid_work_of_separation_J_per_m2": 0.347, "spacing_between_outer_planes_A": 3.208}, "largest_force_eV_per_A": 0.025, "structure_from_learned_potential": {"cell_A": [[10.597, 0.0, 0.0], [0.0, 13.82, 0.0], [0.0, 0.0, 28.082]], "symbols": ["Ge", "Ge", "S", "S", "Ge", "Ge", "S", "S", "Ge", "Ge", "S", "S", "Ge", "Ge", "S", "S", "Ge", "Ge", "S", "S", "Ge", "Ge", "S", "S", "Ge", "Ge", "S", "S", "Ge", "Ge", "S", "S", "Ge", "Ge", "S", "S", "Te", "Te", "Te", "Te", "Te", "Te", "Te", "Te", "Te", "Te", "Te", "Ir", "Ir", "Ir", "Ir", "Ir", "Ir", "Ir", "Ir", "Ir", "Ir", "Ir", "Te", "Te", "Te", "Te", "Te", "Te", "Te", "Te", "Te", "Te", "Te", "Te", "Te", "Te", "Te", "Te", "Te", "Te", "Te", "Te", "Te", "Te", "Ir", "Ir", "Ir", "Ir", "Ir", "Ir", "Ir", "Ir", "Ir", "Ir", "Ir", "Te", "Te", "Te", "Te", "Te", "Te", "Te", "Te", "Te", "Te", "Te"], "positions_A": [[8.621, -0.108, 18.332], [10.398, 2.26, 20.972], [8.639, 0.652, 20.634], [10.396, 2.918, 18.661], [8.634, 4.538, 18.355], [10.42, 6.88, 20.952], [8.65, 5.271, 20.66], [10.395, 7.555, 18.624], [8.62, 9.162, 18.38], [10.445, 11.457, 20.968], [8.668, 9.847, 20.704], [10.415, 12.137, 18.654], [12.182, -0.062, 18.323], [13.924, 2.291, 20.941], [12.176, 0.669, 20.636], [13.948, 2.98, 18.62], [12.148, 4.539, 18.29], [13.902, 6.885, 21.014], [12.163, 5.268, 20.64], [13.967, 7.507, 18.676], [12.206, 9.106, 18.254], [13.942, 11.466, 20.987], [12.196, 9.864, 20.592], [13.975, 12.168, 18.669], [15.767, -0.083, 18.356], [17.473, 2.259, 21.01], [15.698, 0.679, 20.66], [17.44, 2.972, 18.71], [15.704, 4.626, 18.443], [17.483, 6.88, 21.029], [15.692, 5.289, 20.79], [17.459, 7.521, 18.703], [15.717, 9.141, 18.381], [17.49, 11.438, 21.082], [15.71, 9.859, 20.734], [17.484, 12.089, 18.773], [7.762, 2.376, 15.264], [3.858, 1.085, 15.271], [0.027, -0.143, 15.26], [8.687, 6.155, 15.25], [4.843, 4.87, 15.236], [1.01, 3.634, 15.229], [9.674, 9.898, 15.244], [5.788, 8.688, 15.257], [1.922, 7.405, 15.286], [6.744, 12.474, 15.239], [2.878, 11.126, 15.239], [7.102, 4.527, 13.86], [3.261, 3.247, 13.852], [9.99, 2.007, 13.856], [8.039, 8.316, 13.858], [4.171, 7.058, 13.896], [0.332, 5.793, 13.865], [9.003, 12.065, 13.876], [5.141, 10.833, 13.854], [1.309, 9.52, 13.812], [6.105, 0.81, 13.848], [2.271, 13.303, 13.852], [5.49, 2.939, 12.43], [1.642, 1.642, 12.464], [8.365, 0.398, 12.489], [6.422, 6.689, 12.497], [2.592, 5.422, 12.496], [9.336, 4.158, 12.471], [7.392, 10.467, 12.472], [3.567, 9.187, 12.454], [10.259, 7.916, 12.447], [4.519, 12.981, 12.465], [0.642, 11.69, 12.472], [7.707, 2.513, 9.805], [3.854, 1.256, 9.805], [0.0, 0.0, 9.805], [8.671, 6.282, 9.805], [4.817, 5.026, 9.805], [0.963, 3.769, 9.805], [9.634, 10.051, 9.805], [5.78, 8.795, 9.805], [1.927, 7.538, 9.805], [6.744, 12.564, 9.805], [2.89, 11.307, 9.805], [7.065, 4.607, 8.432], [3.211, 3.35, 8.432], [9.955, 2.094, 8.432], [8.028, 8.376, 8.432], [4.175, 7.12, 8.432], [0.321, 5.863, 8.432], [8.992, 12.145, 8.432], [5.138, 10.889, 8.432], [1.284, 9.632, 8.432], [6.102, 0.838, 8.432], [2.248, 13.401, 8.432], [5.459, 2.932, 7.0], [1.606, 1.675, 7.0], [8.35, 0.419, 7.0], [6.423, 6.701, 7.0], [2.569, 5.444, 7.0], [9.313, 4.188, 7.0], [7.386, 10.47, 7.0], [3.532, 9.213, 7.0], [10.276, 7.957, 7.0], [4.496, 12.982, 7.0], [0.642, 11.726, 7.0]]}, "structure_after_dft": {"cell_A": [[10.597, 0.0, 0.0], [0.0, 13.82, 0.0], [0.0, 0.0, 28.082]], "symbols": ["Ge", "Ge", "S", "S", "Ge", "Ge", "S", "S", "Ge", "Ge", "S", "S", "Ge", "Ge", "S", "S", "Ge", "Ge", "S", "S", "Ge", "Ge", "S", "S", "Ge", "Ge", "S", "S", "Ge", "Ge", "S", "S", "Ge", "Ge", "S", "S", "Te", "Te", "Te", "Te", "Te", "Te", "Te", "Te", "Te", "Te", "Te", "Ir", "Ir", "Ir", "Ir", "Ir", "Ir", "Ir", "Ir", "Ir", "Ir", "Ir", "Te", "Te", "Te", "Te", "Te", "Te", "Te", "Te", "Te", "Te", "Te", "Te", "Te", "Te", "Te", "Te", "Te", "Te", "Te", "Te", "Te", "Te", "Ir", "Ir", "Ir", "Ir", "Ir", "Ir", "Ir", "Ir", "Ir", "Ir", "Ir", "Te", "Te", "Te", "Te", "Te", "Te", "Te", "Te", "Te", "Te", "Te"], "positions_A": [[8.62, -0.113, 18.4], [10.414, 2.248, 21.02], [8.652, 0.639, 20.703], [10.4, 2.918, 18.708], [8.629, 4.528, 18.448], [10.41, 6.884, 20.994], [8.642, 5.274, 20.745], [10.382, 7.559, 18.664], [8.602, 9.178, 18.449], [10.434, 11.466, 21.006], [8.667, 9.843, 20.78], [10.423, 12.132, 18.681], [12.192, -0.055, 18.382], [13.932, 2.282, 20.976], [12.184, 0.654, 20.697], [13.955, 2.971, 18.648], [12.157, 4.548, 18.37], [13.908, 6.886, 21.044], [12.163, 5.27, 20.7], [13.964, 7.54, 18.71], [12.185, 9.14, 18.36], [13.939, 11.469, 21.034], [12.188, 9.861, 20.68], [13.977, 12.171, 18.709], [15.778, -0.075, 18.442], [17.486, 2.239, 21.068], [15.699, 0.664, 20.749], [17.447, 2.951, 18.768], [15.721, 4.619, 18.515], [17.473, 6.885, 21.057], [15.69, 5.276, 20.85], [17.454, 7.537, 18.726], [15.71, 9.182, 18.46], [17.492, 11.435, 21.148], [15.703, 9.856, 20.816], [17.489, 12.094, 18.84], [7.635, 2.28, 15.212], [3.782, 0.992, 15.236], [-0.062, -0.269, 15.22], [8.56, 6.029, 15.235], [4.674, 4.838, 15.135], [0.919, 3.444, 15.223], [9.678, 9.742, 15.164], [5.673, 8.595, 15.193], [1.742, 7.167, 15.359], [6.699, 12.336, 15.201], [2.866, 10.999, 15.206], [6.955, 4.45, 13.832], [3.146, 3.131, 13.79], [9.888, 1.877, 13.846], [7.948, 8.196, 13.844], [3.898, 7.065, 13.842], [0.208, 5.592, 13.886], [8.962, 11.911, 13.848], [5.098, 10.75, 13.775], [1.394, 9.254, 13.817], [6.018, 0.681, 13.812], [2.189, 13.18, 13.865], [5.39, 2.82, 12.412], [1.522, 1.508, 12.444], [8.281, 0.252, 12.473], [6.231, 6.619, 12.521], [2.432, 5.303, 12.455], [9.177, 4.029, 12.457], [7.339, 10.351, 12.42], [3.554, 9.169, 12.322], [10.19, 7.748, 12.474], [4.422, 12.901, 12.427], [0.622, 11.48, 12.517], [7.707, 2.513, 9.764], [3.854, 1.256, 9.764], [0.0, 0.0, 9.764], [8.671, 6.282, 9.764], [4.817, 5.026, 9.764], [0.963, 3.769, 9.764], [9.634, 10.051, 9.764], [5.78, 8.795, 9.764], [1.927, 7.538, 9.764], [6.744, 12.564, 9.764], [2.89, 11.307, 9.764], [7.065, 4.607, 8.391], [3.211, 3.35, 8.391], [9.955, 2.094, 8.391], [8.028, 8.376, 8.391], [4.175, 7.12, 8.391], [0.321, 5.863, 8.391], [8.992, 12.145, 8.391], [5.138, 10.889, 8.391], [1.284, 9.632, 8.391], [6.102, 0.838, 8.391], [2.248, 13.401, 8.391], [5.459, 2.932, 6.974], [1.606, 1.675, 6.974], [8.35, 0.419, 6.974], [6.423, 6.701, 6.974], [2.569, 5.444, 6.974], [9.313, 4.188, 6.974], [7.386, 10.47, 6.974], [3.532, 9.213, 6.974], [10.276, 7.957, 6.974], [4.496, 12.982, 6.974], [0.642, 11.726, 6.974]]}}], "notes_on_the_results": {"notes": ["in the second cell, the contact's top layer has distorted, by up to 0.25 Å, as in a charge density wave that fits this cell or by the sheet's pull, while the slab's bottom was held flat, so the barriers and the step in the vacuum level include any change that this makes in the contact"]}, "run_times": ["starting structure from the learned potential PET-MAD, 2 runs (66 to 102 atoms): 30 to 48 s each on 16 vCPUs (AMD EPYC).", "r²SCAN+rVV10 relaxation in our DFT code (66 atoms): 593 s on 16 vCPUs (AMD EPYC).", "r²SCAN+rVV10 single point in our DFT code (66 atoms): 154 s on 16 vCPUs (AMD EPYC).", "r²SCAN+rVV10 single points on the whole and its two parts in our DFT code (66 atoms): 300 s on 16 vCPUs (AMD EPYC).", "r²SCAN+rVV10 relaxation in our DFT code (102 atoms): 971 s on 60 vCPUs (AMD EPYC).", "r²SCAN+rVV10 single point in our DFT code (102 atoms): 220 s on 60 vCPUs (AMD EPYC).", "r²SCAN+rVV10 single points on the whole and its two parts in our DFT code (102 atoms): 186 s on 60 vCPUs (AMD EPYC)."]}